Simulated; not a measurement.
{"formula": "Nb6PtSb", "space_group": "Pm-3", "property": "plasma frequency and Fermi velocity", "method": {"name": "r²SCAN", "program": "The DFT code and BoltzTraP2 26.3.1", "known_error": "In our tests on 28 metals, its plasma frequencies missed the measured ones by 13% in the median and were mostly too high, most of all in the magnets Fe and FeSn, at 1.7 and 2.6 times the measured."}, "notes": ["BoltzTraP2 interpolated the bands from 1482 irreducible k-points. The sums over the Fermi surface are at 300 K, without spin–orbit coupling. The plasma frequency is Drude's, unscreened. All electrons are taken to have one mean free path λ, which isn't calculated. Correlations that make electrons heavier are left out.", "These are the figures of the magnetic order that is given, and can change much with that order."], "caution": "The crystal's structure or ground state is in some doubt; see the notes after the results.", "values": {"plasma_frequency_eV": 2.81, "rms_fermi_velocity_1e5_m_per_s": 1.96, "resistivity_times_mean_free_path_1e-16_ohm_m2": 14.0, "spin_polarisation_of_current_percent": -7}, "structure": {"cell": {"a": 5.23}, "sites": [["Nb", "6f", 0.246, 0, 0.5], ["Pt", "1a", 0, 0, 0], ["Sb", "1b", 0.5, 0.5, 0.5]], "relaxed_in": "r²SCAN", "starting_structure": "a calculated one, made by putting other elements into a structure from the Materials Project or the Crystallography Open Database and relaxing it with the learned potential PET-OMat"}, "ground_state": {"method": "r²SCAN", "program": "dft", "energy_above_hull_meV_per_atom": 78, "magnetic_order": "ferromagnetic", "kind_of_order_is_decided_in_this_method": false}, "notes_on_the_results": {"notes": ["The mean plasma frequency is 1.92 eV for the majority spin and 2.05 eV for the minority spin, which add in squares. In these sums the two spins have 0.68 and 0.72 states per eV and atom, with root-mean-square velocities of 1.92 and 2.00 × 10⁵ m/s. With one relaxation time, the current's spin polarisation is 7%, in favour of the minority spin.", "The remaining notes are on the crystal's structure and ground state.", "The magnetic order is undecided, since the lowest states are too close to rank with confidence. DFT often gives a metal weak moments that the real one lacks, so this one's may not be real."]}, "run_times": {"this_property": ["r²SCAN single point with band energies, 10 runs (8 atoms, 686 k-points, spin-polarised): from 9 s (bands at 38 k-points) to 28 s (bands at 320 k-points) on 16 vCPUs (AMD EPYC), summing to 3.6 min.", "BoltzTraP2, band interpolation and Boltzmann transport, 5 runs (8 atoms, 12 bands): from 6 s (38 irreducible k-points) to 22 s (1,482 irreducible k-points) on 4 vCPUs (AMD EPYC), summing to 50 s.", "Together these used 60 vCPU-minutes."]}}